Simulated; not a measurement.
{"material": "Zn0.67Mg0.33O with Be on 8.33% of the cation sites, stress-free", "wanted": "its permittivity, stiffness and piezoelectric constants", "series": ["Zn0.67Mg0.33O with n Be on cation sites, in a cell of 48 formula units, stress-free: the number n changes", "Zn0.67Mg0.33O with 4 X on cation sites, in a cell of 48 formula units, stress-free: the element X changes"], "method": "Plane-wave PAW DFT in our DFT code, at 0 K, in a neutral periodic cell of 48 formula units, Zn28Mg16Be4O48, with a smooth cutoff centred at 570 eV (510 in HSE06). Structures were searched with the learned potential PET-MAD, and relaxed on the forces of r²SCAN+rVV10. The cations are in one fixed quasi-random arrangement. The cell's a and c are relaxed, and it keeps its hexagonal shape. Values in r²SCAN, PBEsol, LDA and HSE06 are each relaxed again in that functional, on its own lattice. Gaps are between the last filled and the first empty level on four k-points that include Γ, after a search for lower electronic states. Optical permittivities and Born charges are by perturbation theory, on k-points that our DFT code refines. The ions' harmonic response, the stiffness and the Berry phases are by finite differences on a shifted 2×2×2 k-mesh, and in HSE06 on those four points.", "definitions": "Permittivities are relative and at fixed strain, stiffnesses are at fixed field, and piezoelectric constants are the proper ones. All are those of one domain, with no part from moving walls, hopping defects or a change of phase. Axis 3 is c, from a cation to the anion that it bonds along c, and the tensors are averaged about it. d33f = e33/C33 and e31f = e31 − e33·C13/C33 are a clamped film's, kt² = e33²/(e33² + ε₀·ε33·C33), and the sound speed is the longitudinal one at open circuit. The effective polar frequency is that at which one vibration with all the Born charges' strength would give the ions' part of the permittivity. The shifts are means along axis 3, for a field or a strain along it, and linearity is tested only there. Coordinations are Hoppe's effective ones.", "known_errors": ["Mean errors of r²SCAN+rVV10 against measurements at room temperature, with marks that were set beforehand: undoped wurtzites' stiffness, 5% on 15 values (mark 10%); undoped wurtzites' piezoelectric constants, 17% on 6 values (mark 20%); undoped wurtzites' static permittivity, 8% on 5 values (mark 15%); d33 in wurtzite alloys other than AlScN, 57% on 4 values (mark 30%), which misses; their gain in d33, 37% on 6 changes with doping (mark 50%); wurtzites' optical permittivity, 12% on 11 values (mark 10%) and 37% on 5 changes with doping (mark 50%), which misses.", "For ZnO and its alloys alone, the sizes were off by these amounts: static permittivity +12 to +18% (2 values); constants e +9 to +43% (3 values); constants d +71 to +122% (2 values); stiffness −19 to +14% (5 values); optical permittivity +13 to +20% (7 values).", "Most alloys' measured values are films' or resonators', and laboratories differ by up to about half, so that error may not all be the method's. Strained films, GaN's piezoelectric constants and hosts other than AlN, GaN and ZnO weren't checked against measurements.", "Against denser k-meshes, in three alloys, the semilocal permittivities, stiffnesses and e33 moved by 0.2% at most, and the shears' e by under 2%.", "In 8 polar cells VASP, along our DFT code's patterns of shifts, differed on average by 12.6% in the ions' part of ε33, 1.2% in e33 and 0.3% in C33.", "In 12 nitride alloys, the standard deviation between two or three quasi-random arrangements was 0 to 8% in e33, 1 to 12% in d33f and 0 to 5% in ε33."], "phases": {"wurtzite": {"static_permittivity_33": {"r²SCAN+rVV10": 8.34, "r²SCAN": 8.44, "PBEsol": 9.04, "LDA": 8.52, "HSE06": 8.26}, "static_permittivity_11": {"r²SCAN+rVV10": 7.47, "r²SCAN": 7.6, "PBEsol": 8.11, "LDA": 7.64, "HSE06": 7.51}, "optical_permittivity_33": {"r²SCAN+rVV10": 3.63, "r²SCAN": 3.6, "PBEsol": 4.03, "LDA": 3.94, "HSE06": 3.35}, "optical_permittivity_11": {"r²SCAN+rVV10": 3.56, "r²SCAN": 3.54, "PBEsol": 3.95, "LDA": 3.87, "HSE06": 3.29}, "e33_C_per_m2": {"r²SCAN+rVV10": 1.48, "r²SCAN": 1.41, "PBEsol": 1.41, "LDA": 1.47, "HSE06": 1.34}, "e31_C_per_m2": {"r²SCAN+rVV10": -0.64, "r²SCAN": -0.61, "PBEsol": -0.62, "LDA": -0.66, "HSE06": -0.56}, "e15_C_per_m2": {"r²SCAN+rVV10": -0.45, "r²SCAN": -0.42, "PBEsol": -0.44, "LDA": -0.47, "HSE06": -0.37}, "d33_pm_per_V": {"r²SCAN+rVV10": 14.5, "r²SCAN": 13.4, "PBEsol": 14.1, "LDA": 14.1, "HSE06": 12.0}, "d31_pm_per_V": {"r²SCAN+rVV10": -6.6, "r²SCAN": -6.1, "PBEsol": -6.5, "LDA": -6.5, "HSE06": -5.4}, "d15_pm_per_V": {"r²SCAN+rVV10": -9.6, "r²SCAN": -8.8, "PBEsol": -9.9, "LDA": -10.3, "HSE06": -7.4}, "d33f_pm_per_V": {"r²SCAN+rVV10": 7.29, "r²SCAN": 6.98, "PBEsol": 7.2, "LDA": 6.97, "HSE06": 6.61}, "e31f_C_per_m2": {"r²SCAN+rVV10": -1.44, "r²SCAN": -1.35, "PBEsol": -1.36, "LDA": -1.46, "HSE06": -1.24}, "thickness_coupling_kt2_percent": {"r²SCAN+rVV10": 12.7, "r²SCAN": 11.7, "PBEsol": 11.2, "LDA": 12.0, "HSE06": 10.8}, "C33_GPa": {"r²SCAN+rVV10": 202, "r²SCAN": 202, "PBEsol": 195, "LDA": 212, "HSE06": 203}, "C11_GPa": {"r²SCAN+rVV10": 215, "r²SCAN": 213, "PBEsol": 204, "LDA": 220, "HSE06": 215}, "C12_GPa": {"r²SCAN+rVV10": 124, "r²SCAN": 119, "PBEsol": 115, "LDA": 128, "HSE06": 115}, "C13_GPa": {"r²SCAN+rVV10": 110, "r²SCAN": 106, "PBEsol": 103, "LDA": 115, "HSE06": 102}, "C44_GPa": {"r²SCAN+rVV10": 47, "r²SCAN": 48, "PBEsol": 44, "LDA": 46, "HSE06": 51}, "sound_speed_along_c_km_per_s": {"r²SCAN+rVV10": 7.06, "r²SCAN": 7.04, "PBEsol": 6.9, "LDA": 7.09, "HSE06": 7.04}, "gap_eV": {"r²SCAN+rVV10": 2.22, "r²SCAN": 2.26, "PBEsol": 1.67, "LDA": 1.79, "HSE06": 3.49}, "lattice_constants_A": {"r²SCAN+rVV10": [3.195, 5.081], "r²SCAN": [3.203, 5.097], "PBEsol": [3.201, 5.102], "LDA": [3.162, 5.043], "HSE06": [3.21, 5.103]}, "what_explains_them_in_r²SCAN+rVV10": {"c_over_a": 1.59, "mean_u": 0.3834, "least_and_most_buckling_of_a_column_A": [0.53, 0.74], "volume_per_cation_site_A3": 22.46, "density_g_per_cm3": 4.657, "by_element": {"Zn": {"coordination": 4.0, "bond_A": 1.967, "bader_charge_e": 1.27, "born_charge_11_33_e": [1.99, 2.04], "shift_against_O_pm_per_MV_per_cm": 0.3, "shift_against_O_pm_per_percent_of_strain": 1.36}, "Mg": {"coordination": 4.0, "bond_A": 1.959, "bader_charge_e": 1.73, "born_charge_11_33_e": [1.9, 1.98], "shift_against_O_pm_per_MV_per_cm": 0.27, "shift_against_O_pm_per_percent_of_strain": 1.57}, "Be": {"coordination": 3.9, "bond_A": 1.706, "bader_charge_e": 1.77, "born_charge_11_33_e": [1.94, 1.97], "shift_against_O_pm_per_MV_per_cm": 0.24, "shift_against_O_pm_per_percent_of_strain": 0.22}, "O": {"coordination": 3.8, "bond_A": 1.926, "bader_charge_e": -1.47, "born_charge_11_33_e": [-1.96, -2.02]}}, "largest_shear_stress_that_the_held_shape_leaves_GPa": 0.3, "effective_polar_frequency_11_33_per_cm": [450, 422], "ions'_part_of_the_permittivity_33": {"linear": 4.71, "between fields of ±1 MV/cm": 4.71}, "with_the_ions_clamped": {"e33_C_per_m2": -0.47, "C33_GPa": 305}, "ions'_part_of_e33_C_per_m2": {"linear": 1.94, "between strains of ±0.5%": 1.94}}}}, "changes": {"from": "ZnO with Mg on 33.3% of the cation sites, stress-free", "the wurtzite phase's static permittivity along c": {"r²SCAN+rVV10": 0.12, "r²SCAN": 0.12, "PBEsol": 0.02, "LDA": 0.03, "HSE06": 0.2, "methods_agree_on_the_sign": "too close to tell"}, "the wurtzite phase's e33, in C/m²": {"r²SCAN+rVV10": 0.03, "r²SCAN": 0.02, "PBEsol": 0.03, "LDA": 0.02, "HSE06": 0.03, "methods_agree_on_the_sign": "yes"}, "the wurtzite phase's d33 with its plane clamped, in pm/V": {"r²SCAN+rVV10": -0.06, "r²SCAN": -0.06, "PBEsol": -0.06, "LDA": -0.05, "HSE06": -0.04, "methods_agree_on_the_sign": "too close to tell"}, "the wurtzite phase's thickness coupling kt², in %": {"r²SCAN+rVV10": -0.1, "r²SCAN": 0.0, "PBEsol": 0.0, "LDA": 0.1, "HSE06": -0.1, "methods_agree_on_the_sign": "too close to tell"}, "the wurtzite phase's C33, in GPa": {"r²SCAN+rVV10": 5, "r²SCAN": 5, "PBEsol": 5, "LDA": 6, "HSE06": 5, "methods_agree_on_the_sign": "yes"}}, "r²SCAN+rVV10_structure_of_the_wurtzite_phase": {"cell_A": [[9.585, 0.0, 0.0], [0.0, 11.068, 0.0], [0.0, 0.0, 10.162]], "fractional_positions": {"Zn": "0.9972 0.0027 0.9966; 0.1693 0.2539 0.9966; 0.9992 0.1692 0.2508; 0.9995 0.0026 0.5012; 0.1648 0.2576 0.5067; 0.9993 0.1824 0.7497; 0.1617 0.9114 0.2497; 0.9971 0.4984 0.5110; 0.9998 0.6565 0.7462; 0.1628 0.9143 0.7509; 0.3303 0.1686 0.2525; 0.5062 0.4196 0.2466; 0.5017 0.2513 0.5001; 0.3381 0.4981 0.9947; 0.5021 0.7437 0.9980; 0.5015 0.9156 0.2515; 0.5011 0.7452 0.5008; 0.4995 0.9125 0.7497; 0.8287 0.2609 0.9940; 0.6728 0.1657 0.2505; 0.6686 0.9983 0.5017; 0.8327 0.2582 0.5087; 0.6701 0.1727 0.7507; 0.8383 0.9069 0.2492; 0.6726 0.4986 0.5060; 0.8352 0.7426 0.4915; 0.6732 0.6588 0.7576; 0.8369 0.9143 0.7496", "Mg": "0.1615 0.4248 0.2480; 0.9962 0.5001 0.9872; 0.1601 0.7488 0.0074; 0.1584 0.7467 0.4892; 0.3337 0.0013 0.9992; 0.5046 0.2575 0.0019; 0.3316 0.9993 0.5012; 0.3308 0.1723 0.7497; 0.5054 0.4215 0.7520; 0.3300 0.6656 0.2503; 0.3292 0.4970 0.5065; 0.3241 0.6626 0.7510; 0.6691 0.9989 0.9983; 0.8362 0.4251 0.2415; 0.8363 0.7418 0.0028; 0.6710 0.6613 0.2399", "Be": "0.1661 0.4149 0.7565; 0.9988 0.6615 0.2487; 0.8310 0.4190 0.7594; 0.6657 0.4993 0.9968", "O": "0.9988 0.0019 0.1911; 0.1651 0.2567 0.1901; 0.9985 0.1714 0.4464; 0.1635 0.4208 0.4388; 0.9994 0.0107 0.6955; 0.1685 0.2736 0.7017; 0.9975 0.1719 0.9425; 0.1672 0.4189 0.9209; 0.0005 0.5191 0.1849; 0.1467 0.7373 0.2023; 0.9979 0.6582 0.4177; 0.1652 0.9162 0.4427; 0.9979 0.4797 0.7089; 0.1614 0.7480 0.6828; 0.0012 0.6669 0.9358; 0.1663 0.9154 0.9450; 0.3309 0.9985 0.1931; 0.5016 0.2490 0.1942; 0.3303 0.1681 0.4476; 0.5007 0.4205 0.4436; 0.3315 0.0022 0.6943; 0.4999 0.2546 0.6945; 0.3387 0.1701 0.9421; 0.5215 0.4281 0.9449; 0.3339 0.4991 0.1887; 0.5001 0.7472 0.1928; 0.3306 0.6632 0.4436; 0.4993 0.9150 0.4458; 0.3140 0.4895 0.7018; 0.5008 0.7393 0.6967; 0.3277 0.6685 0.9433; 0.5011 0.9136 0.9435; 0.6714 0.9964 0.1916; 0.8354 0.2566 0.1879; 0.6708 0.1673 0.4450; 0.8349 0.4190 0.4326; 0.6681 0.0021 0.6958; 0.8315 0.2767 0.7040; 0.6661 0.1664 0.9439; 0.8148 0.4294 0.9271; 0.6698 0.4975 0.1627; 0.8538 0.7353 0.1969; 0.6654 0.6617 0.4331; 0.8351 0.9136 0.4427; 0.6907 0.4898 0.6979; 0.8341 0.7463 0.6865; 0.6697 0.6463 0.9528; 0.8325 0.9091 0.9436"}}, "run_times": ["one phase's search with PET-MAD, and its r²SCAN+rVV10 relaxations in our DFT code, 2 runs (96 atoms): 172 to 220 s each on 8 vCPUs (Intel Xeon).", "r²SCAN+rVV10 relaxations and responses to fields and strains, for 1 phase, in our DFT code (96 atoms): 3,254 s on 16 vCPUs (Intel Xeon).", "the phases relaxed again in r²SCAN, in our DFT code, with steps from PET-MAD (96 atoms): 127 s on 8 vCPUs (Intel Xeon).", "r²SCAN relaxations and responses to fields and strains, for 1 phase, in our DFT code (96 atoms): 2,194 s on 16 vCPUs (AMD EPYC).", "the phases relaxed again in PBEsol, in our DFT code, with steps from PET-MAD (96 atoms): 37 s on 8 vCPUs (AMD EPYC).", "PBEsol relaxations and responses to fields and strains, for 1 phase, in our DFT code (96 atoms): 1,831 s on 16 vCPUs (AMD EPYC).", "the phases relaxed again in LDA, in our DFT code, with steps from PET-MAD (96 atoms): 40 s on 8 vCPUs (Intel Xeon).", "LDA relaxations and responses to fields and strains, for 1 phase, in our DFT code (96 atoms): 4,421 s on 16 vCPUs (Intel Xeon).", "HSE06 relaxations and responses to fields and strains, for 1 phase, in our DFT code (96 atoms): 7,212 s on 16 vCPUs (AMD EPYC)."]}